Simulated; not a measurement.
{"formula": "Sr2IrAgC", "space_group": "P4/mmm", "property": "plasma frequency and Fermi velocity", "method": {"name": "r²SCAN", "program": "The DFT code and BoltzTraP2 26.3.1", "known_error": "In our tests on 28 metals, its plasma frequencies missed the measured ones by 13% in the median and were mostly too high, most of all in the magnets Fe and FeSn, at 1.7 and 2.6 times the measured."}, "notes": ["BoltzTraP2 interpolated the bands from 180 irreducible k-points. The sums over the Fermi surface are at 300 K, without spin–orbit coupling. The plasma frequency is Drude's, unscreened. All electrons are taken to have one mean free path λ, which isn't calculated. Correlations that make electrons heavier are left out."], "structure": {"cell": {"a": 5.514, "c": 3.848}, "sites": [["Sr", "2e", 0, 0.5, 0.5], ["Ir", "1a", 0, 0, 0], ["Ag", "1c", 0.5, 0.5, 0], ["C", "1b", 0, 0, 0.5]], "relaxed_in": "r²SCAN", "starting_structure": "a calculated one from the Alexandria database"}, "values": {"plasma_frequency_eV": 4.22, "rms_fermi_velocity_1e5_m_per_s": 6.83, "resistivity_times_mean_free_path_1e-16_ohm_m2": 19.8, "lowest_plasma_frequency_eV": 2.1, "highest_plasma_frequency_eV": 6.68, "resistivity_times_mean_free_path_along_best_axis_1e-16_ohm_m2": 8.17, "resistivity_times_mean_free_path_along_worst_axis_1e-16_ohm_m2": 68.8}, "ground_state": {"method": "r²SCAN", "program": "dft", "energy_above_hull_meV_per_atom": 13, "magnetic_order": "none"}, "notes_on_the_results": {"notes": ["The plasma frequency is 2.10 eV in the ab plane and 6.68 along c, with a root mean square of 4.22. On their own k-mesh, these sums have 0.34 states per eV and atom at the Fermi level.", "The resistivity times λ is 68.8 × 10⁻¹⁶ Ω m² in the ab plane and 8.17 along c, with a harmonic mean of 19.8."]}, "run_times": {"this_property": ["r²SCAN single point with band energies, 3 runs (5 atoms, 350 k-points): from 10 s (bands at 74 k-points) to 18 s (bands at 320 k-points) on 4 vCPUs (AMD EPYC), summing to 41 s.", "BoltzTraP2, band interpolation and Boltzmann transport, 2 runs (5 atoms, 5 bands): 4 s (180 irreducible k-points) and 5 s (74 irreducible k-points) on 4 vCPUs (Intel Xeon).", "Together these used 3.3 vCPU-minutes."]}}